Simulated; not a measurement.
{"formula": "NbFe", "space_group": "Pm-3m", "property": "Bader charges", "method": {"name": "r²SCAN, with Bader's analysis of the density", "program": "our DFT code", "known_error": "In our tests on over 100 crystals, our DFT code's and VASP's mean charges of an element differed by 0.01 e in the median, and by about 0.3 e at most, in perchlorates, where our DFT code's match a calculation with all the electrons."}, "notes": ["A Bader charge is not an oxidation state: in a salt it's usually smaller, and in an alloy it also counts how the atoms share the space.", "Our own script averages the atoms' charges, and gives any maximum of the density on a bond between two like atoms of a non-metal or metalloid to those atoms.", "Electrons between the atoms, as in an electride, count as an atom's unless the density has a maximum there.", "The remaining notes are on the crystal's structure and ground state.", "r²SCAN puts the magnetic metals Cr, Fe and Co too low in energy beside many of their compounds, so one that has been made can seem unstable, most of all where that element is among its competing phases.", "r²SCAN can give a metal moments that are too large, or that the real one lacks, and can choose the wrong order."], "caution": "The crystal's structure or ground state is in some doubt; see the notes after the results.", "values": {"mean_charges_e": {"Nb": 0.77, "Fe": -0.77}, "mean_basin_volumes_Å3": {"Nb": 14.7, "Fe": 14.5}}, "structure": {"cell": {"a": 3.08}, "sites": [["Nb", "1a", 0, 0, 0], ["Fe", "1b", 0.5, 0.5, 0.5]], "relaxed_in": "r²SCAN", "starting_structure": "a guess, made by putting other elements into a known structure and scaling its cell"}, "ground_state": {"method": "r²SCAN", "program": "our DFT code", "energy_above_hull_meV_per_atom": 91, "magnetic_order": "ferromagnetic", "kind_of_order_is_decided_in_this_method": false}, "notes_on_the_results": {"notes": ["The remaining notes are on the crystal's structure and ground state.", "The crystal's relaxation began in space group P4/mmm with 2 atoms in the primitive cell, and ended within 0.03 Å of the higher symmetry of space group Pm-3m.", "Another structure of this formula, one from the Materials Project in space group R-3m, lies 86 meV per atom below the crystal.", "The magnetic order is undecided, since the lowest states are too close to rank with confidence."]}, "run_times": {"this_property": ["Our DFT code, r²SCAN single point with Bader charges (2 atoms, 7,200 k-points, spin-polarised): 64 s on 4 vCPUs (Intel Xeon)."]}}